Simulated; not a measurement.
{"formula": "Rb2Sn2Ge2O7", "space_group": "P-3m1", "property": "effective masses", "method": {"name": "r²SCAN without spin–orbit coupling or phonons, as the bare bands' conductivity masses, averaged over each edge's carriers at 300 K", "program": "The DFT code and BoltzTraP2 26.3.1", "known_error": "In our tests against HSE06 with spin–orbit coupling, r²SCAN's mean masses were 8% off for the electrons of 12 semiconductors and 13% off for the holes of nine, which were mostly too light."}, "notes": ["A carrier's mass is the harmonic mean over directions.", "The distance to the next band is the least at one k-point, among the states within 0.1 eV of the edge.", "The remaining notes are on the crystal's structure and ground state.", "The gap in r²SCAN is typically 20 to 30% too narrow, by our tests."], "structure": {"cell": {"a": 5.756, "c": 8.152}, "sites": [["Rb", "2d", "1/3", "2/3", 0.4066], ["Sn", "2d", "1/3", "2/3", 0.8718], ["Ge", "2c", 0, 0, 0.2151], ["O", "1a", 0, 0, 0], ["O", "6i", 0.1663, 0.8337, 0.7166]], "relaxed_in": "r²SCAN", "starting_structure": "a calculated one, made by putting other elements into a structure from the Materials Project or the Crystallography Open Database and relaxing it with the learned potential PET-OMat"}, "values": {"electron_mass_mₑ": 0.62, "electron_masses_by_direction_mₑ": {"in the ab plane": 0.49, "along c": 1.4}, "electron_density_of_states_mass_mₑ": 1.1, "effective_density_of_conduction_states_at_300_K_per_cm3": 2.7e+19, "conduction_bottom_at": "K", "distance_to_the_next_conduction_band_eV": 1.94, "hole_mass_mₑ": 2.6, "hole_masses_by_direction_mₑ": {"in the ab plane": 3.6, "along c": 1.7}, "hole_density_of_states_mass_mₑ": 4.3, "effective_density_of_valence_states_at_300_K_per_cm3": 2.2e+20, "valence_top_at": "Γ", "distance_to_the_next_valence_band_eV": 1.11}, "ground_state": {"method": "r²SCAN", "program": "dft", "energy_above_hull_meV_per_atom": 0, "magnetic_order": "none"}, "run_times": {"this_property": ["r²SCAN single point with band energies, 3 runs (13 atoms, 48 k-points): from 6 s (bands at 6 k-points) to 12 s (bands at 32 k-points) on 4 vCPUs, summing to 24 s.", "r²SCAN single point with band energies, 4 runs (13 atoms, 48 k-points): from 6 s (bands at 175 k-points) to 11 s (bands at 320 k-points) on 16 vCPUs (AMD EPYC), summing to 33 s.", "BoltzTraP2, band interpolation and Boltzmann transport (13 atoms, 2 bands, 372 irreducible k-points): 15 s on 4 vCPUs (Intel Xeon).", "Together these used 11 vCPU-minutes."]}}